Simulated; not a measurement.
{"formula": "Ba2Mg4AuGe3", "space_group": "P-4m2", "property": "optical response and colour of a metal", "method": {"name": "r²SCAN", "program": "dft", "known_error": "In our tests on 21 metals, its reflectance near 633 nm missed the measured one by 4 percentage points in the median, but by 19 to 28 in copper, TiN and AuAl₂, and in an earlier test by 38 in VN."}, "notes": ["The spectrum is that of independent particles, without local fields or spin–orbit coupling. The free electrons' damping isn't calculated, but taken as 0.1 eV. The transitions between bands are smeared by 0.1 eV, and their lifetimes, which would smooth peaks and dips, are left out.", "A reflectance is a flat surface's at normal incidence, and the colour is that of its mirror reflection in daylight. They and ε are means over polarisations. The film is free-standing and has that mean ε, and the sunlight is AM1.5G. The sphere is far smaller than the wavelength, and a value for a range is a mean over photon energy. The dip is the lowest clear local minimum from 390 to 750 nm, and its place is only rough.", "The lowest plasmon is taken as the first energy at which ε₁ rises through zero with an ε₂ under 2, or under 5 if that zero is sharp. The strongest peak of energy loss can lie far higher. Over 8 eV ε₁ often grazes zero, so the plasmon can be many eV wide, and another zero could have counted. Its energy hasn't been tested against measurement."], "structure": {"cell": {"a": 4.78, "c": 10.917}, "sites": [["Ba", "2g", 0, 0.5, 0.2564], ["Mg", "1a", 0, 0, 0], ["Mg", "1b", 0.5, 0.5, 0], ["Mg", "2g", 0, 0.5, 0.6188], ["Au", "1c", 0.5, 0.5, 0.5], ["Ge", "1d", 0, 0, 0.5], ["Ge", "2g", 0, 0.5, 0.8651]], "relaxed_in": "r²SCAN", "starting_structure": "a calculated one from the Alexandria database"}, "values": {"unscreened_plasma_energy_of_free_electrons_eV": 3.44, "least_unscreened_plasma_energy_over_polarisations_eV": 1.17, "polarisation_of_plasmon_and_onset": "across c", "lowest_plasmon_eV": 11.48, "interband_onset_eV": null, "reflectance_percent": {"450 nm": 47, "550 nm": 36, "633 nm": 39, "650 nm": 39}, "permittivity_at_633_nm": {"ε1": 3.6, "ε2": 11}, "dip_in_reflectance": {"wavelength_nm": 560, "reflectance_percent": 36}, "interband_ε2": {"0.5 eV": 16, "0.75 eV": 18, "1 eV": 32, "1.25 eV": 18, "1.5 eV": 14, "2 eV": 11, "3 eV": 17, "5 eV": 5.5}, "colour_CIELAB": {"L*": 67, "a*": 5, "b*": -10, "C*": 11}, "sunlight_absorbed_by_an_opaque_piece_percent": 51, "daylight_through_a_10_nm_film_percent": 38, "width_of_hyperbolic_range_eV": 0.25, "absorption_of_a_small_sphere_in_water_um2_per_um3": {"400 to 700 nm": 13, "700 to 1350 nm": 8.1}, "mean_interband_ε2_from_800_to_2500_nm": 20}, "ground_state": {"method": "r²SCAN", "program": "dft", "energy_above_hull_meV_per_atom": 38, "magnetic_order": "none"}, "notes_on_the_results": {"notes": ["The free electrons' plasma energy is 3.44 eV (4.1 across c and 1.2 along c). The plasmon is given for light polarised across c, where the crystal conducts best. That polarisation's ε₁ first rises through zero at 0.85 eV, but with an ε₂ of 23 that is too damped to count as a plasmon. The lowest zero that is sharp, or has little loss, is the plasmon at 11.48 eV.", "Up to 8 eV, the mean ε₂ of the transitions between bands has local peaks of 32 at 1.0 eV and 18 at 3.1 eV. For light polarised across c, the ε₂ of the transitions between bands is already over 1 at 0.3 eV, the lowest energy that is looked at, so no onset is given. A clear window, in which it stays under 1 just above the plasmon, is looked for only where the plasmon lies under 5 eV.", "At 633 nm, depending on the polarisation, it reflects 36% across c and 44% along c, a contrast of 8 points.", "Between 0.5 and 5 eV, a small sphere of it in water absorbs with its most prominent peak at 1.83 eV, where its cross-section for each volume is 15 μm² per μm³ and ε is 0.69 + 9.2i for the polarisation that absorbs most. By 5 eV that cross-section has risen further, to 102. The sphere's plasmon needs ε₁ near −3.5 and a small ε₂.", "From 0.3 eV, the lowest energy that is looked at, to 0.55 eV the crystal is hyperbolic: ε₁ is negative for one polarisation and positive for another, and in both larger in size than ε₂. The loss matters least at 0.37 eV, where ε is −94 + 49i across c and 21 + 11i along c. Its upper end is set by the negative ε₁, and just beyond it ε is −29 + 30i across c."]}, "run_times": {"this_property": ["r²SCAN single point with independent-particle optics (10 atoms, 256 k-points, 128-point k-mesh for the optics, 141 bands, k·p interpolation between the k-points): 1.7 min on 4 vCPUs (AMD EPYC)."]}}